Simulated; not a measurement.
{"formula": "MnWO4", "space_group": "P2/c", "property": "Raman spectrum", "method": {"name": "harmonic modes at Γ, from force constants by displacements in r²SCAN+U, and Raman tensors by perturbation theory in PBEsol, with Placzek's formula for a powder's areas at 532 nm and 300 K, off resonance", "program": "The DFT code, with our own scripts for the modes, their symmetries and their areas", "known_error": "In our tests on 11 magnets with a gap, ten of them with a U, half of 62 measured Raman lines were met within 1.2%, and nine in ten within 3.8%."}, "notes": ["Strongest means of largest area. Widths aren't calculated, and a narrow line may stand taller.", "At third order the DFT code takes a magnet only in a GGA without a U, whose gap is usually far too narrow, and the response may then be several times too large. So the lines' areas, the permittivity and any longitudinal frequency are unsettled, and nothing that rests on them counts as a value.", "Only a few kinds of bond are examined in naming a mode's motion, so it may also stretch others.", "Scattering by magnons is left out.", "The values leave out spin–orbit coupling.", "The remaining notes are on the crystal's structure and ground state.", "In our tests on oxides of divalent Mn or Ni, the gap in r²SCAN with a U was mostly too narrow, by up to 1.8 eV.", "r²SCAN+U can choose the wrong magnetic order, or give one to a crystal that really has none."], "caution": "Some of these results are doubtful; see the notes after them.", "values": {"lines_allowed_by_symmetry": 18, "strongest_line_cm-1": null, "strongest_line_percent_of_area": null, "strongest_line_efficiency_1e-9_per_cm_per_sr": null, "total_efficiency_1e-9_per_cm_per_sr": null, "lines": [{"frequency_cm-1": 90, "symmetry": "Bg", "area_percent_of_strongest": null, "kinetic_energy_and_motion": "W 82%"}, {"frequency_cm-1": 131, "symmetry": "Ag", "area_percent_of_strongest": null, "kinetic_energy_and_motion": "W 52%, Mn 39%"}, {"frequency_cm-1": 164, "symmetry": "Bg", "area_percent_of_strongest": null, "kinetic_energy_and_motion": "Mn 51%, W 39%"}, {"frequency_cm-1": 169, "symmetry": "Bg", "area_percent_of_strongest": null, "kinetic_energy_and_motion": "O 79%, Mn 19%"}, {"frequency_cm-1": 182, "symmetry": "Bg", "area_percent_of_strongest": null, "kinetic_energy_and_motion": "Mn 71%, W 20%"}, {"frequency_cm-1": 209, "symmetry": "Ag", "area_percent_of_strongest": null, "kinetic_energy_and_motion": "Mn 59%, W 33%"}, {"frequency_cm-1": 265, "symmetry": "Ag", "area_percent_of_strongest": null, "kinetic_energy_and_motion": "O 95%"}, {"frequency_cm-1": 279, "symmetry": "Bg", "area_percent_of_strongest": null, "kinetic_energy_and_motion": "W 34%, Mn 34%, O 32%"}, {"frequency_cm-1": 297, "symmetry": "Bg", "area_percent_of_strongest": null, "kinetic_energy_and_motion": "O 86%"}, {"frequency_cm-1": 332, "symmetry": "Ag", "area_percent_of_strongest": null, "kinetic_energy_and_motion": "O 99%"}, {"frequency_cm-1": 362, "symmetry": "Bg", "area_percent_of_strongest": null, "kinetic_energy_and_motion": "O 90%"}, {"frequency_cm-1": 401, "symmetry": "Ag", "area_percent_of_strongest": null, "kinetic_energy_and_motion": "O 97%"}, {"frequency_cm-1": 506, "symmetry": "Bg", "area_percent_of_strongest": null, "kinetic_energy_and_motion": "O 98%; stretches W–O"}, {"frequency_cm-1": 544, "symmetry": "Ag", "area_percent_of_strongest": null, "kinetic_energy_and_motion": "O 99%; stretches W–O"}, {"frequency_cm-1": 662, "symmetry": "Bg", "area_percent_of_strongest": null, "kinetic_energy_and_motion": "O 97%; stretches W–O"}, {"frequency_cm-1": 694, "symmetry": "Ag", "area_percent_of_strongest": null, "kinetic_energy_and_motion": "O 97%; stretches W–O"}, {"frequency_cm-1": 766, "symmetry": "Bg", "area_percent_of_strongest": null, "kinetic_energy_and_motion": "O 91%; stretches W–O"}, {"frequency_cm-1": 872, "symmetry": "Ag", "area_percent_of_strongest": null, "kinetic_energy_and_motion": "O 96%; stretches W–O"}], "optical_modes_by_where_symmetry_allows_them": {"Raman": "8Ag + 10Bg", "infrared": "7Au + 8Bu"}, "mean_electronic_permittivity_in_PBEsol": null}, "structure": {"cell": {"a": 4.824, "b": 5.772, "c": 5, "beta": 91.1}, "sites": [["Mn", "2e", 0, 0.1816, 0.25], ["W", "2f", 0.5, 0.6799, 0.25], ["O", "4g", 0.2483, 0.1263, 0.6048], ["O", "4g", 0.2898, 0.3969, 0.0578]], "relaxed_in": "r²SCAN+U (U = 1.7 eV on Mn and 3 eV on W)", "starting_structure": "a measured one from the Crystallography Open Database"}, "measured": ["The measured highest Raman-active phonon that isn't an LO mode is 885 cm⁻¹, by Raman scattering (quoted by Ruiz-Fuertes et al., arXiv:1107.0160, 2011).", "A measured frequency includes anharmonicity, which a harmonic one leaves out, and a mode that the measurement doesn't see can lie higher."], "ground_state": {"method": "r²SCAN+U", "program": "dft", "energy_above_hull_meV_per_atom": 0, "magnetic_order": "antiferromagnetic"}, "notes_on_the_results": {"notes": ["This crystal's measured lines, matched by symmetry and order, are as quoted by Ruiz-Fuertes et al. (arXiv:1107.0160).", "By the unsettled areas, the line of largest area, at 872 cm⁻¹ and of symmetry Ag, has an efficiency of 23523 × 10⁻⁹ per cm and steradian, and 66% of the area of all the lines. Together, they have 35651 × 10⁻⁹ per cm and steradian.", "In the vibration at 872 cm⁻¹, with the largest move of an atom taken as 0.1 Å, the first-order changes of length include +0.01 to +0.11 Å for W–O (1.79 to 2.14 Å long, and changing most at 1.79) and −0.07 to −0.03 Å for Mn–O (2.12 to 2.27 Å long, and changing most at 2.27).", "For the three strongest lines by the unsettled areas, the sites with at least 15% of the kinetic energy are: O1 (91%) in the Ag line at 872 cm⁻¹; O2 (94%) in the Ag line at 694 cm⁻¹; O1 (66%) and O2 (32%) in the Ag line at 332 cm⁻¹. An element's sites are numbered in the structure's order.", "With a least direct gap of only 1.62 eV in PBEsol, the Raman strengths are rough, and in our test a gap of 1.2 eV gave ZnO the wrong strongest line. They grow fast as a gap narrows, so any error in the gap shows in them, and a laser of 2.33 eV that is near the real gap, or above it, gives other strengths, by resonance.", "A separate calculation of its harmonic spectrum, by frozen waves, found no imaginary mode at its own wavevectors."]}, "run_times": {"this_property": ["r²SCAN+U finite-difference Γ-point phonons with their ground state (24 atoms, 75 k-points, spin-polarised): 19 min on 16 vCPUs (AMD EPYC).", "PBEsol single point (24 atoms, 36 k-points, spin-polarised): 16 s on 4 vCPUs (Intel Xeon).", "PBEsol single point (24 atoms, 144 k-points, spin-polarised): 22 s on 16 vCPUs (Intel Xeon).", "PBEsol DFPT Raman tensors and χ⁽²⁾ with their ground state (24 atoms, 60 k-points, 192-point k-mesh for the field's response in a reduced basis, spin-polarised): 62 min on 16 vCPUs (Intel Xeon).", "PBEsol single point with band energies, 2 runs (24 atoms, 144 k-points, spin-polarised): 29 s (bands at 54 k-points) and 36 s (bands at 95 k-points) on 16 vCPUs (Intel Xeon).", "Together these used 22 vCPU-hours."]}}